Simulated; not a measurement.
{"formula": "Ag3CrF7", "space_group": "Cmmm", "property": "magnetocrystalline anisotropy and orbital moments", "method": {"name": "r²SCAN with spin–orbit coupling, by second variation with a local stand-in for r²SCAN's exchange–correlation kernel in the spins' response", "program": "dft", "known_error": "On 20 ferromagnetic metals in our tests, given their measured structures and orders, it had the measured easy direction for 15 and the anisotropy constant within a factor of two for 10, but another order can reverse its sign."}, "notes": ["The finest k-mesh has 2,000 points, with 93 empty bands and a smearing of 0.1 eV.", "An element's sites are numbered as they come in the structure.", "The remaining notes are on the crystal's structure and ground state.", "r²SCAN+U can choose the wrong magnetic order, or give one to a crystal that really has none."], "caution": "Some of these results are doubtful; see the notes after them.", "structure": {"cell": {"a": 7.428, "b": 10.723, "c": 3.857}, "sites": [["Ag", "2a", 0, 0, 0], ["Ag", "4f", 0.25, 0.25, 0.5], ["Cr", "2b", 0.5, 0, 0], ["F", "2c", 0.5, 0, 0.5], ["F", "4j", 0, 0.1434, 0.5], ["F", "8p", 0.1831, 0.3769, 0]], "relaxed_in": "r²SCAN+U (U = 1 eV on Cr)", "starting_structure": "a guess, made by putting other elements into another crystal's structure, and relaxing or resizing it with learned potentials"}, "values": {"anisotropy_constant_MJ_per_m3": null}, "ground_state": {"method": "r²SCAN+U", "program": "dft", "energy_above_hull_meV_per_atom": 0, "magnetic_order": "ferrimagnetic"}, "notes_on_the_results": {"notes": ["None of the figures below is given as a value, since it is an oxide or a halide that comes out as a metal, which is often false and then spoils the anisotropy.", "Spin–orbit coupling is added to the collinear state by second variation. In r²SCAN the spin moments within atomic spheres are Ag1 −0.06, Ag2 −0.27, Cr 2.33, F2 −0.10 μB. This calculation leaves out the U, so its moments and gap differ from the ground state's. The net spin moment gives μ₀M = 0.15 T.", "The easiest direction comes out as c. Spins along a cost 0.31 meV per magnetic atom more, and along b, the hardest, 0.77. The barrier between the first two is K = 0.33 MJ/m³, to within about 0.62 from the k-points and their smearing.", "Orbital moments within atomic spheres, in second variation, with the spins along c and then along a, and positive where parallel to the atom's spin: Ag1 0.022 and 0.043; Ag2 0.097 and 0.036; Cr −0.033 and −0.028; F2 −0.016 and −0.003 μB.", "The remaining notes are on the crystal's structure and ground state.", "The ground state's Fermi level lies about 0.4 eV below a gap of about 1.6 eV, with 1 hole between them for every 11 atoms.", "The crystal comes out as a metal with its U, which suits insulators: a U favours moments, and an order of charges or orbitals that would open a gap can be missed."]}, "run_times": {"this_property": ["r²SCAN single point with force-theorem magnetic anisotropy, 2 runs (11 atoms, 250 k-points, spin-polarised): 29 s and 2.2 min (2,000-point k-mesh for the non-self-consistent bands) on 16 vCPUs (AMD EPYC).", "pymatgen, Ewald sums of magnetic dipoles: 1 s on 4 vCPUs (Intel Xeon).", "Together these used 44 vCPU-minutes."]}}